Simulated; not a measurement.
{"formula": "CsUF6", "space_group": "R-3", "property": "dielectric response", "method": {"name": "r²SCAN+U (U = 1 eV on uranium) finite displacements for the vibrations and the Born charges, by forces and Berry phases, and HSE06 perturbation theory for the electronic permittivity, at 0 K, in its magnetic order", "program": "dft", "known_error": "In our tests of this method on magnetic insulators in which HSE06 gave a value, most of them with a U, the electronic permittivity was typically 5% from the measured one (12 crystals, whose mean errors reached 10%), and the static one typically 7% (15, many measured at room temperature, whose mean errors reached 21%)."}, "notes": ["Perturbation theory here doesn't take r²SCAN with spin, so the electronic permittivity is HSE06's, on the same structure.", "The indices and the reflectance, at normal incidence, hold well below the gap and above the vibrations, and the polarisability is by Clausius and Mossotti's relation. A single permittivity is a mean over directions, and the single index and the reflectance follow from the mean electronic permittivity. The principal indices are listed lowest first, and the birefringence is their spread.", "Tensors have x along a and y in the plane of a and b, and a Born tensor is that of the atom at its site's listed position, with a row for each direction of the field.", "The listed frequencies are harmonic, at Γ and transverse, with each degenerate set given once. Stability away from Γ wasn't calculated.", "The values leave out spin–orbit coupling.", "The remaining notes are on the crystal's structure and ground state.", "The ground state's moments on uranium are the spins alone, without the orbital moments that spin–orbit coupling brings. The real moments on uranium, and their order, may be quite different, or they may vanish.", "In our tests on UO₂, CeO₂ and CeF₃, the gap in r²SCAN+U was about 1 to 3 eV too narrow (against the measured gaps in Chen and Kaltsoyannis, J. Phys. Chem. C 126, 11426, 2022; Lukens et al., Chemical Science, 2023; and Itoh et al., Journal of Luminescence, 2009).", "With spin–orbit coupling a gap in r²SCAN+U is usually too narrow, so it needn't be nearer the real one than the gap without.", "r²SCAN+U can choose the wrong magnetic order, or give one to a crystal that really has none."], "caution": "The crystal's structure or ground state is in some doubt; see the notes after the results.", "structure": {"cell": {"a": 8.018, "c": 8.304}, "sites": [["Cs", "3a", 0, 0, 0], ["U", "3b", 0, 0, 0.5], ["F", "18f", 0.0462, 0.2268, 0.6506]], "relaxed_in": "r²SCAN+U (U = 1 eV on uranium)", "starting_structure": "a measured one from the Crystallography Open Database"}, "values": {"static_permittivity": 5.33, "electronic_permittivity": 2.17, "ionic_permittivity": 3.16, "refractive_index": 1.47, "principal_refractive_indices": [1.465, 1.465, 1.488], "birefringence": 0.023, "reflectance_below_the_gap": 0.037, "electronic_polarisability_Å3_per_formula_unit": 10.3, "static_permittivity_tensor": [[5.15, 0, 0], [0, 5.15, 0], [0, 0, 5.69]], "electronic_permittivity_tensor": [[2.15, 0, 0], [0, 2.15, 0], [0, 0, 2.21]], "born_charges_e": [{"site": "Cs", "mean": 1.38, "tensor": [[1.43, -0.06, 0], [0.06, 1.43, 0], [0, 0, 1.29]]}, {"site": "U", "mean": 4.73, "tensor": [[4.56, 0.13, 0], [-0.13, 4.56, 0], [0, 0, 5.06]]}, {"site": "F", "mean": -1.02, "tensor": [[-0.6, 0.25, 0.22], [0.27, -1.4, -0.61], [0.21, -0.63, -1.06]]}], "infrared_active_frequencies_cm-1": [62, 66, 139, 142, 157, 174, 493, 493], "permittivity_that_each_adds": [0.71, 1.01, 0.39, 0.01, 0.18, 0.2, 0.23, 0.42], "other_optical_frequencies_cm-1": [85, 96, 187, 210, 453, 596], "highest_polar_longitudinal_frequency_cm-1": 568}, "ground_state": {"method": "r²SCAN+U", "program": "dft", "energy_above_hull_meV_per_atom": 0, "magnetic_order": "ferromagnetic", "kind_of_order_is_decided_in_this_method": false}, "notes_on_the_results": {"notes": ["Of the 3.16 that the ions add to the mean permittivity, 1.01 comes from the vibration at 66 cm⁻¹ (kinetic energy 72% Cs and 19% U), 0.71 from that at 62 cm⁻¹ (72% Cs, 16% U and 12% F) and 0.42 from that at 493 cm⁻¹ (86% F and 14% U). The polar vibrations' mean frequency, weighted by what each adds and taken over inverse squares, is 84 cm⁻¹.", "The lowest optical vibration's kinetic energy is 72% Cs, 16% U and 12% F, and the highest one's 100% F.", "The structure's symmetry forbids piezoelectricity.", "For comparison, the crystal was relaxed again and calculated wholly in PBEsol, with a U of 4 eV on uranium. Its volume there is 3.4% larger. Its gap on the k-mesh is then 4.39 eV. That gives a mean electronic permittivity of 2.24 and a static one of 6.54, with the lowest vibration at 47 cm⁻¹. That relaxation, and any run in PBEsol with phonons or Berry phases, count in this record's times, but not in its values.", "The remaining notes are on the crystal's structure and ground state.", "The magnetic order is undecided, since the lowest states are too close to rank with confidence."]}, "run_times": {"this_property": ["r²SCAN+U finite-difference Γ-point phonons with their ground state (8 atoms, 81 k-points, spin-polarised): 2.2 min on 16 vCPUs (AMD EPYC).", "r²SCAN+U single point with Berry-phase polarisation, 9 runs (8 atoms, 5×5×5 k-mesh, spin-polarised): 31 s to 1.8 min each on 4 vCPUs (AMD EPYC), summing to 13 min.", "HSE06 single point (8 atoms, 3×3×3 k-mesh, spin-polarised): 32 s on 16 vCPUs (AMD EPYC).", "HSE06 DFPT permittivity and Born charges with their ground state (8 atoms, 3×3×3 k-mesh, spin-polarised): 4.2 min on 16 vCPUs (AMD EPYC).", "PBEsol+U single point, 5 runs (8 atoms, spin-polarised): from 6 s (54 k-points, light settings) to 39 s (250 k-points) on 4 vCPUs (AMD EPYC), summing to 76 s.", "PBEsol+U search for the lowest filling of the orbitals, 2 runs (8 atoms, 3×3×3 k-mesh, spin-polarised, light settings): 5 to 34 s each on 4 vCPUs (AMD EPYC).", "PBEsol+U relaxation (8 atoms, 81 k-points, spin-polarised, 6 steps): 52 s on 4 vCPUs (AMD EPYC).", "PBEsol+U single point with band energies, 2 runs (8 atoms, 250 k-points, spin-polarised): 38 s (bands at 48 k-points) and 40 s (bands at 81 k-points) on 4 vCPUs (AMD EPYC).", "PBEsol+U DFPT Γ-point phonons, permittivity and Born charges with their ground state (8 atoms, 81 k-points, spin-polarised): 81 s on 16 vCPUs (AMD EPYC).", "Together these used 3.4 vCPU-hours."]}}